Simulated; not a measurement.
{"series": "Capture at the levels of v_N–H_i in wurtzite AlN", "what_changes": "the charge", "about": "These values are gathered from the members' own records, and the series may have further members that aren't given here. A pair of members is compared in the methods that have both. The methods disagree on it if two put it in opposite orders, each by more than any stated margin, and it's otherwise too close to tell if one is within that margin. Signs are counted likewise. A percentage is null where the mean size is within the margin. Agreement between methods doesn't show that they're right.", "quantities": [{"quantity": "the level above the valence band, in eV", "methods_and_checks": ["DFT, in supercells of 120 to 224 sites, with the screened hybrid HSE06, r²SCAN with 1/ε∞ of exact exchange (DD-r²SCAN), the middle-range hybrid HISS and plain r²SCAN. Each has its own band edges and its own curves, along the line between the two charges' minima. A small v is a vacancy. HSE06's levels passed their lab check, missing 55 measured ones, mostly in Si, Ge and GaN, by 0.13 eV on average (10% of the gap), while HISS's and r²SCAN's failed it. HSE06's differences within a host missed by 0.14 eV, nearly their own mean size, its only three in oxides were about 0.4 eV too shallow, and no gate oxide or silicon nitride was checked."], "members": [{"member": "(+2/+1)", "note": "+1 is never the stable charge. Its own record has further notes.", "HSE06": 3.46, "DD-r²SCAN": 3.96, "HISS": 4.03, "r²SCAN": 2.82}, {"member": "(+1/0)", "note": "+1 is never the stable charge. Its own record has further notes.", "HSE06": 2.88, "DD-r²SCAN": 3.53, "HISS": 3.48, "r²SCAN": 2.4}, {"member": "(0/-1)", "HSE06": 4.75, "DD-r²SCAN": 5.27, "HISS": 5.35, "r²SCAN": 4.14}, {"member": "(-1/-2)", "note": "Its own record has further notes.", "HSE06": 5.24, "DD-r²SCAN": 5.92, "HISS": 5.89, "r²SCAN": 4.76}], "agreement": {"margin": 0.03, "all methods": {"on_each_member's_sign": {"agree": 4, "disagree": 0}, "on_each_pair's_order": {"agree": 6, "disagree": 0}}, "DD-r²SCAN against HSE06": {"on_each_member's_sign": {"agree": 4, "disagree": 0}, "on_each_pair's_order": {"agree": 6, "disagree": 0}, "mean_difference": 0.587, "mean_absolute_difference_as_percent_of_the_mean_size": 14.4, "mean_absolute_difference_in_changes_between_members_as_percent_of_their_mean_size": 8.0}, "HISS against HSE06": {"on_each_member's_sign": {"agree": 4, "disagree": 0}, "on_each_pair's_order": {"agree": 6, "disagree": 0}, "mean_difference": 0.605, "mean_absolute_difference_as_percent_of_the_mean_size": 14.8, "mean_absolute_difference_in_changes_between_members_as_percent_of_their_mean_size": 2.9}, "r²SCAN against HSE06": {"on_each_member's_sign": {"agree": 4, "disagree": 0}, "on_each_pair's_order": {"agree": 6, "disagree": 0}, "mean_difference": -0.553, "mean_absolute_difference_as_percent_of_the_mean_size": 13.5, "mean_absolute_difference_in_changes_between_members_as_percent_of_their_mean_size": 7.3}}}, {"quantity": "the mean of the two charges' relaxation energies, in eV", "methods_and_checks": ["DFT, in supercells of 120 to 224 sites, with the screened hybrid HSE06, r²SCAN with 1/ε∞ of exact exchange (DD-r²SCAN), the middle-range hybrid HISS and plain r²SCAN. Each has its own band edges and its own curves, along the line between the two charges' minima. A small v is a vacancy. These missed their lab check: 20 in HSE06, mostly in GaN, were too large by 0.17 eV on average (53% of their mean), as an offset and not a factor, though changes within a host were good to 28%."], "members": [{"member": "(+2/+1)", "note": "+1 is never the stable charge. Its own record has further notes.", "HSE06": 1.46, "DD-r²SCAN": 1.56, "HISS": 1.59, "r²SCAN": 1.46}, {"member": "(+1/0)", "note": "+1 is never the stable charge. Its own record has further notes.", "HSE06": 1.61, "DD-r²SCAN": 1.67, "HISS": 1.7, "r²SCAN": 1.58}, {"member": "(0/-1)", "HSE06": 0.89, "DD-r²SCAN": 0.95, "HISS": 0.97, "r²SCAN": 0.88}, {"member": "(-1/-2)", "note": "Its own record has further notes.", "HSE06": 0.78, "DD-r²SCAN": 0.83, "HISS": 0.85, "r²SCAN": 0.77}], "agreement": {"margin": 0.03, "all methods": {"on_each_member's_sign": {"agree": 4, "disagree": 0}, "on_each_pair's_order": {"agree": 6, "disagree": 0}}, "DD-r²SCAN against HSE06": {"on_each_member's_sign": {"agree": 4, "disagree": 0}, "on_each_pair's_order": {"agree": 6, "disagree": 0}, "mean_difference": 0.0675, "mean_absolute_difference_as_percent_of_the_mean_size": 5.7, "mean_absolute_difference_in_changes_between_members_as_percent_of_their_mean_size": 4.9}, "HISS against HSE06": {"on_each_member's_sign": {"agree": 4, "disagree": 0}, "on_each_pair's_order": {"agree": 6, "disagree": 0}, "mean_difference": 0.0925, "mean_absolute_difference_as_percent_of_the_mean_size": 7.8, "mean_absolute_difference_in_changes_between_members_as_percent_of_their_mean_size": 6.2}, "r²SCAN against HSE06": {"on_each_member's_sign": {"agree": 4, "disagree": 0}, "on_each_pair's_order": {"agree": 6, "disagree": 0}, "mean_difference": -0.0125, "mean_absolute_difference_as_percent_of_the_mean_size": 1.1, "mean_absolute_difference_in_changes_between_members_as_percent_of_their_mean_size": 2.9}}}, {"quantity": "the classical barrier to capturing an electron, in eV, where the level is in the gap and the curves give one under 2.5", "methods_and_checks": ["DFT, in supercells of 120 to 224 sites, with the screened hybrid HSE06, r²SCAN with 1/ε∞ of exact exchange (DD-r²SCAN), the middle-range hybrid HISS and plain r²SCAN. Each has its own band edges and its own curves, along the line between the two charges' minima. A small v is a vacancy. These missed their lab check: half of 16 in HSE06 were 0.12 to 2.3 eV where the measured activation energy is under 0.09, so a high one doesn't show that the real capture is slow."], "members": [{"member": "(+2/+1)", "note": "+1 is never the stable charge. Its own record has further notes. HSE06's is 0.3 to 0.4, by where the extension begins."}, {"member": "(+1/0)", "note": "+1 is never the stable charge. Its own record has further notes."}, {"member": "(0/-1)", "note": "DD-r²SCAN's and HISS's rest on an extended curve.", "HSE06": 0.0, "DD-r²SCAN": 0.05, "HISS": 0.03, "r²SCAN": 0.0}, {"member": "(-1/-2)", "note": "Its own record has further notes.", "HSE06": 0.06, "DD-r²SCAN": 0.0, "HISS": 0.0}]}]}